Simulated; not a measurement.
{"formula": "CaF2", "space_group": "Fm-3m", "property": "the elastic constants, and the bulk, shear and Young's moduli", "method": {"name": "small strains, starting from the crystal as relaxed in rev-vdW-DF2", "program": "VASP 6.6.1", "run_in": "rev-vdW-DF2", "as_run": ["VASP strained the relaxed crystal, in rev-vdW-DF2."], "in_general": "The cell is strained slightly along each independent direction, its atoms are relaxed, and the elastic constants are read from the stresses, in the ground state's own method and magnetic order. The moduli are Hill's means for a dense polycrystal at 0 K. They say how a perfect crystal gives at first, and nothing of when it yields or breaks. Our DFT code, VASP or ABINIT gives the forces and stresses, and our own scripts fit the constants to them. Outside our DFT code they also relax the atoms, and they correct VASP's stress for its cutoff."}, "notes": ["VASP strained the relaxed crystal, in rev-vdW-DF2."], "structure": {"cell": {"a": 5.456}, "sites": [["Ca", "4a", 0, 0, 0], ["F", "8c", 0.25, 0.25, 0.25]], "relaxed_in": "rev-vdW-DF2", "starting_structure": "a measured one from the Crystallography Open Database"}, "values": {"bulk_modulus_in_GPa": 84, "shear_modulus_in_GPa": 41, "Young's_modulus_in_GPa": 106}, "notes_on_the_results": {"notes": ["Elastic constants in GPa (atoms relaxed under strains of about 1%): C₁₁ = 163, C₁₂ = 44.0, C₄₄ = 32.1.", "A polycrystal, by Hill's mean: bulk modulus 83.6 GPa, shear modulus 41.2 GPa, Young's modulus 106 GPa, Poisson's ratio 0.29."]}, "run_times": {"this_calculation": ["The learned potential PET-OMat, finite-difference Hessian to precondition DFT's relaxation, 2 runs (3 atoms): 8 to 9 s each on 4 vCPUs (AMD EPYC).", "VASP, rev-vdW-DF2 relaxation in a fixed cell for the elastic constants, 2 runs (3 atoms, 432 k-points, 2 steps): 29 to 45 s each on 16 vCPUs.", "Together these used 21 vCPU-minutes."]}}